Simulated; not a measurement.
{"formula": "Ba2Mn(AsO4)2", "space_group": "P-1", "property": "orbital make-up of the electronic states", "method": {"name": "r²SCAN+U (U = 1.7 eV on Mn), with Löwdin's projections of the states", "program": "our DFT code", "known_error": "In our tests on eleven compounds of Cr to Ni, VASP's U, which acts on other orbitals than our DFT code's, gave the d states 1 to 9 points more of the valence edge, in one made the lowest empty state another band's, and moved the d states' centre up by up to 0.4 eV and the anion's p down by up to 0.6 in the five where those were compared, while another choice of orbitals often changes a share by 10 to 60% of itself."}, "notes": ["Our DFT code projects the states on free atoms' orbitals, made orthogonal by Löwdin's method, and our own script averages over energy, so counts and shares are approximate.", "A shell's centre is the mean energy of the middle 80% of its filled states, over all its element's atoms, and its marks are the means around their 10% and 90% points. Its count includes its share of the bonds, so a formally empty shell has one too.", "What a shell has below the lowest energy that is counted, as in the 2s bands of N, O and F, is left out, so its count can be short.", "Energies are from the valence-band top, and states are counted down to −12 eV, or −17 for Ba 5p and As 4s. A shell may have gaps between its marks, so its centre is a mean and needn't be a level. Weight in a distant band can pull a mark far out, and the centre too.", "The U lowers the filled states of the shell that it acts on and raises the empty ones, so these figures depend on its size.", "The shares of the highest filled and the lowest empty state are means over any states that are degenerate with them. Those within 0.3 eV can differ, since a flatter band nearby can outweigh that state.", "The empty d shell of Ba is projected on for the shares, and not for the counts.", "The d shell of Ba is wide enough to take in part of the neighbours' states, so its weight in the filled states can be too high.", "These states are calculated without spin–orbit coupling, which would split Ba 5p.", "The remaining notes are on the crystal's structure and ground state.", "In our tests on oxides of divalent Mn or Ni, the gap in r²SCAN with a U was mostly too narrow, by up to 1.8 eV.", "r²SCAN+U can choose the wrong magnetic order, or give one to a crystal that really has none."], "caution": "Some of these results are doubtful; see the notes after them.", "structure": {"cell": {"a": 5.287, "b": 5.771, "c": 7.242, "alpha": 75.2, "beta": 83.93, "gamma": 76.63}, "sites": [["Ba", "2i", 0.2375, 0.518, 0.6932], ["Mn", "1a", 0, 0, 0], ["As", "2i", 0.3624, 0.106, 0.245], ["O", "2i", 0.1726, 0.2658, 0.0564], ["O", "2i", 0.2783, 0.2761, 0.4086], ["O", "2i", 0.2904, 0.825, 0.2999], ["O", "2i", 0.319, 0.8994, 0.8173]], "relaxed_in": "r²SCAN+U (U = 1.7 eV on Mn)", "starting_structure": "a calculated one from the Open Quantum Materials Database"}, "values": {"filled_shells": {"Ba 5p": {"electrons_per_atom": 5.9, "centre_eV": -11.8, "lower_mark_eV": -12.1, "upper_mark_eV": -10.7}, "Mn 3d": {"electrons_per_atom": 5.2, "centre_eV": -2.8, "lower_mark_eV": -5.0, "upper_mark_eV": -0.7}, "As 4s": {"electrons_per_atom": 0.5, "centre_eV": -9.19, "lower_mark_eV": -10.0, "upper_mark_eV": -8.6}, "As 4p": {"electrons_per_atom": 1.2, "centre_eV": -5.72, "lower_mark_eV": -6.3, "upper_mark_eV": -4.1}, "O 2p": {"electrons_per_atom": 5.1, "centre_eV": -3.44, "lower_mark_eV": -6.6, "upper_mark_eV": -1.9}}, "shares_within_0.3_eV_of_the_valence_band_top_percent": {"Mn 3d": 50, "O 2p": 42, "As 4p": 1, "Ba 5d": 1, "As 4s": 1, "the rest": 5}, "shares_within_0.3_eV_of_the_conduction_band_bottom_percent": {"O 2p": 13, "As 4s": 10, "Mn 3d": 6, "Ba 5d": 3, "the rest": 68}, "shares_of_the_highest_filled_state_percent": {"Mn 3d": 50, "O 2p": 43, "As 4p": 1, "the rest": 5}, "shares_of_the_lowest_empty_state_percent": {"O 2p": 11, "As 4s": 10, "Mn 3d": 5, "Ba 5d": 2, "the rest": 73}}, "ground_state": {"method": "r²SCAN+U", "program": "our DFT code", "energy_above_hull_meV_per_atom": 65, "magnetic_order": "antiferromagnetic"}, "notes_on_the_results": {"notes": ["The highest energy at which Ba 5p holds most of the states is −11.49 eV, and the next band begins 1.90 eV above that.", "The rest of the states lies in shells that aren't named, such as most elements' outer s, or in no orbital, as between the atoms. At the conduction-band bottom it is so large that the named shells are a poor description. Most metals' empty p shells aren't projected on, so their neighbours' counts and shares take in part of that weight.", "The remaining notes are on the crystal's structure and ground state.", "Another structure of this formula, one from the Materials Project in space group P2_1/c, lies 59 meV per atom below the crystal."]}, "run_times": {"this_property": ["Our DFT code, r²SCAN+U single point with density of states, 2 runs (26 atoms, 48 k-points, 504-point k-mesh for the density of states, spin-polarised): 78 s to 5.1 min each on 16 vCPUs.", "Of these, the runs added for the analysis of the shells (methods run: r²SCAN+U) used 21 vCPU-minutes.", "Of these, the runs added for the analysis of the band edges (methods run: r²SCAN+U) used 81 vCPU-minutes.", "A calculation may also rest on runs that weren't added for it."]}}